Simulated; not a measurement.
{"formula": "Cs2AgPbF6", "space_group": "Fm-3m", "property": "optical response and colour of a metal", "method": {"name": "r²SCAN", "program": "dft", "known_error": "In our tests on 21 metals, its reflectance near 633 nm missed the measured one by 4 percentage points in the median, but by 19 to 28 in copper, TiN and AuAl₂, and in an earlier test by 38 in VN."}, "notes": ["The spectrum is that of independent particles, without local fields or spin–orbit coupling. The free electrons' damping isn't calculated, but taken as 0.1 eV. The transitions between bands are smeared by 0.1 eV, and their lifetimes, which would smooth peaks and dips, are left out.", "A reflectance is a flat surface's at normal incidence, and the colour is that of its mirror reflection in daylight. They and ε are means over polarisations. The film is free-standing and has that mean ε, and the sunlight is AM1.5G. The sphere is far smaller than the wavelength, and a value for a range is a mean over photon energy. The dip is the lowest clear local minimum from 390 to 750 nm, and its place is only rough.", "The lowest plasmon is taken as the first energy at which ε₁ rises through zero with an ε₂ under 2, or under 5 if that zero is sharp. The strongest peak of energy loss can lie far higher."], "caution": "The crystal's structure or ground state is in some doubt; see the notes after the results.", "values": {"unscreened_plasma_energy_of_free_electrons_eV": 2.27, "lowest_plasmon_eV": 1.81, "interband_onset_eV": 0.71, "width_of_clear_window_above_plasmon_eV": 2.79, "reflectance_percent": {"450 nm": 2, "550 nm": 0, "633 nm": 3, "650 nm": 7}, "permittivity_at_633_nm": {"ε1": 0.49, "ε2": 0.14}, "dip_in_reflectance": {"wavelength_nm": 560, "reflectance_percent": 0}, "interband_ε2": {"0.5 eV": 0.02, "0.75 eV": 1.7, "1 eV": 9.0, "1.25 eV": 4.6, "1.5 eV": 0.02, "2 eV": 0.07, "3 eV": 0.0, "5 eV": 0.34}, "colour_CIELAB": {"L*": 7, "a*": 30, "b*": -13, "C*": 33}, "sunlight_absorbed_by_an_opaque_piece_percent": 63, "daylight_through_a_10_nm_film_percent": 99, "absorption_of_a_small_sphere_in_water_um2_per_um3": {"400 to 700 nm": 0.85, "700 to 1350 nm": 31}, "mean_interband_ε2_from_800_to_2500_nm": 3.5}, "structure": {"cell": {"a": 9.216}, "sites": [["Cs", "8c", 0.25, 0.25, 0.25], ["Ag", "4a", 0, 0, 0], ["Pb", "4b", 0.5, 0.5, 0.5], ["F", "24e", 0.2495, 0, 0]], "relaxed_in": "r²SCAN", "starting_structure": "a calculated one from the Open Quantum Materials Database"}, "ground_state": {"method": "r²SCAN", "program": "dft", "energy_above_hull_meV_per_atom": 6, "magnetic_order": "none"}, "notes_on_the_results": {"notes": ["The mean ε₁ first rises through zero at 0.76 eV, but with an ε₂ of 3.1 that is too damped to count as a plasmon. With such a loss a zero counts only if its width is under a fifth of its energy, and this one's width is 0.19 eV, which depends on the assumed damping. The lowest zero that is sharp, or has little loss, is the plasmon at 1.81 eV.", "Up to 8 eV, the mean ε₂ of the transitions between bands has local peaks of 9.2 at 1.0 eV, 1.3 at 4.7 eV, 2.2 at 5.9 eV and 1.9 at 7.8 eV. It first reaches 1 at 0.71 eV. It stays under 1 from the plasmon up to 4.59 eV, which is a clear window of 2.79 eV.", "Between 0.5 and 5 eV, a small sphere of it in water absorbs with its most prominent peak at 1.41 eV, where its cross-section for each volume is 358 μm² per μm³ and ε is −3.5 + 0.42i. The sphere's plasmon needs ε₁ near −3.5 and a small ε₂.", "The remaining notes are on the crystal's structure and ground state.", "The crystal's relaxation began in space group Immm with 10 atoms in the primitive cell, and ended within 0.03 Å of the higher symmetry of space group Fm-3m.", "In our runs, under 1% of the halogen-rich crystals that began from a measured structure were metals without moments. So the real crystal may distort, split its valences or take moments, and have a gap, though HSE06 seldom opened one in such a metal's own structure."]}, "run_times": {"this_property": ["r²SCAN single point with independent-particle optics (10 atoms, 300 k-points, 150-point k-mesh for the optics, 104 bands, k·p interpolation between the k-points): 99 s on 4 vCPUs (Intel Xeon)."]}}